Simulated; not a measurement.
{"formula": "Sc6Ge2PTe3", "space_group": "C2/m", "property": "electric field gradients and quadrupole couplings", "method": {"name": "r²SCAN", "program": "dft", "known_error": "In our tests on 74 crystals, 83 quadrupole couplings of various elements lay typically 10% from the measured ones, and within 25% four times in five, though small ones can be far off."}, "notes": ["The gradients are for atoms at rest. Vzz is the tensor's principal value of largest size. A coupling is the size of eQVzz/h, for the isotope's tabulated quadrupole moment Q (Stone, IAEA, INDC(NDS)-0833, 2021). A site's number counts its element's sites in the structure's order.", "Spin–orbit coupling is left out, which can move the gradients at and beside Te. In our tests it moved some heavy elements' by next to nothing, and Bi's in Bi₂Se₃ by over half."], "caution": "Some of these results are doubtful; see the notes after them.", "values": {"sites": {"Sc1": {"Vzz_1e21_V_per_m2": 0.73, "asymmetry": 0.46, "Vzz_axis": "along its bonds to P and Te", "isotope": "45Sc", "quadrupole_coupling_size_MHz": 3.91, "highest_NQR_line_MHz": 0.819}, "Sc2": {"Vzz_1e21_V_per_m2": 0.69, "asymmetry": 0.44, "Vzz_axis": "along its bonds to P and Te", "isotope": "45Sc", "quadrupole_coupling_size_MHz": 3.66, "highest_NQR_line_MHz": 0.768}, "Ge": {"Vzz_1e21_V_per_m2": 0.57, "asymmetry": 0.12, "isotope": "73Ge", "quadrupole_coupling_size_MHz": 2.69, "highest_NQR_line_MHz": 0.449}, "P": {"Vzz_1e21_V_per_m2": 0.17, "asymmetry": 0.52}, "Te1": {"Vzz_1e21_V_per_m2": 3.5, "asymmetry": 0.34}, "Te2": {"Vzz_1e21_V_per_m2": 3.43, "asymmetry": 0.17}}}, "structure": {"cell": {"a": 6.897, "b": 11.942, "c": 7.05, "beta": 109.04}, "sites": [["Sc", "4i", 0.2587, 0, 0.7852], ["Sc", "8j", 0.2364, 0.1652, 0.2138], ["Ge", "4g", 0, 0.3334, 0], ["P", "2a", 0, 0, 0], ["Te", "2d", 0, 0.5, 0.5], ["Te", "4h", 0, 0.1676, 0.5]], "relaxed_in": "r²SCAN", "starting_structure": "a calculated one from the Alexandria database"}, "ground_state": {"method": "r²SCAN", "program": "dft", "energy_above_hull_meV_per_atom": 18, "magnetic_order": "none"}, "notes_on_the_results": {"notes": ["At Ge, P, Te1 and Te2, a coarser mesh of k-points may change the gradient by up to a quarter, or by 0.04 × 10²¹ V/m² where it is small."]}, "run_times": {"this_property": ["r²SCAN single point with electric field gradients, 2 runs (12 atoms): 10 s (7×7×7 k-mesh) and 24 s (9×9×9 k-mesh) on 16 vCPUs (AMD EPYC)."]}}